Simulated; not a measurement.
{"formula": "C16H8F4N2S2", "space_group": "P2_1/c", "property": "spin–orbit splittings at the band edges", "method": {"name": "r²SCAN with spin–orbit coupling", "program": "dft", "known_error": "In our tests on 11 semiconductors with no atom heavier than tellurium, r²SCAN's split-off energies were typically 5% under the measured ones (in Carrier and Wei, arXiv:cond-mat/0403409), while its gaps are usually too narrow, and its spin splittings have had only one test against measurement (Sakano et al., arXiv:1205.3005)."}, "notes": ["The bands, and so the gap, were made self-consistent with spin–orbit coupling, with no atom moved.", "The crystal has an inversion, which with time reversal keeps every level twofold, so no band's spins are split.", "Coordinates of k are in the reciprocal axes of the conventional cell.", "The remaining notes are on the crystal's structure and ground state.", "In a crystal of molecules, the gap in r²SCAN+rVV10 was typically 35 to 45% narrower than by G₀W₀ in our tests."], "values": {"r²SCAN_gap_without_the_coupling_eV": 3.08, "r²SCAN_gap_with_the_coupling_eV": 3.08, "valence_top_at": "Γ", "conduction_bottom_at": "near k = (0.49, 0.46, 0.19)", "valence_spin_splitting_meV": 0, "valence_spin_splitting_coefficient_α_eV_Å": 0, "conduction_spin_splitting_meV": 0, "conduction_spin_splitting_coefficient_α_eV_Å": 0}, "structure": {"cell": {"a": 5.6, "b": 7.469, "c": 16.938, "beta": 92.32}, "sites": [["C", "4e", 0.0177, 0.0283, 0.3448], ["C", "4e", 0.0308, 0.0474, 0.7287], ["C", "4e", 0.1619, 0.6306, 0.1224], ["C", "4e", 0.2504, 0.0145, 0.7674], ["C", "4e", 0.3259, 0.6333, 0.5126], ["C", "4e", 0.3352, 0.0234, 0.057], ["C", "4e", 0.4118, 0.5953, 0.2305], ["C", "4e", 0.495, 0.6538, 0.4552], ["H", "4e", 0.1026, 0.6293, 0.7442], ["H", "4e", 0.1883, 0.01, 0.3761], ["H", "4e", 0.2959, 0.0734, 0.8245], ["H", "4e", 0.4173, 0.1289, 0.2407], ["N", "4e", 0.3707, 0.6665, 0.1586], ["S", "4e", 0.1014, 0.7069, 0.0242], ["F", "4e", 0.1747, 0.0522, 0.1117], ["F", "4e", 0.5, 0.6978, 0.9114]], "relaxed_in": "r²SCAN+rVV10", "starting_structure": "a measured one from the Crystallography Open Database"}, "ground_state": {"method": "r²SCAN+rVV10", "program": "dft", "energy_above_hull_meV_per_atom": 362, "magnetic_order": "none"}, "notes_on_the_results": {"notes": ["Without the coupling, neither edge is a threefold level that lies clear of the other bands, so no split-off energy is given.", "The remaining notes are on the crystal's structure and ground state.", "Its volume ends 7% smaller than in the measured structure from which it began. The calculation leaves out thermal and zero-point expansion."]}, "run_times": {"this_property": ["r²SCAN single point, 2 runs (64 atoms): 9 s (12 k-points) and 23 s (70 k-points) on 16 vCPUs (Intel Xeon).", "r²SCAN single point with band energies, 3 runs (64 atoms, 12 k-points): from 23 s (bands at 42 k-points) to 41 s (bands at 57 k-points) on 16 vCPUs (Intel Xeon), summing to 88 s.", "r²SCAN+SOC single point with band energies (64 atoms, 12 k-points, with a search for the band edges over many further k-points): 32 s on 16 vCPUs (Intel Xeon).", "Together these used 41 vCPU-minutes."]}}